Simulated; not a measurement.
{"formula": "MgMn3Pd12", "space_group": "P4/mmm", "property": "orbital make-up of the electronic states", "method": {"name": "r²SCAN, with Löwdin's projections of the states", "program": "our DFT code", "known_error": "In our tests on 61 crystals, our DFT code and VASP agreed within 0.05 eV on a centre and 1 point on a share nine times in ten, but another choice of orbitals often changes a share by 10 to 60% of itself, and typically moves a centre by 0.1 eV, or by 0.3 for an early metal's d and 0.7 for a metal's p."}, "notes": ["Our DFT code projects the states on free atoms' orbitals, made orthogonal by Löwdin's method, and our own script averages over energy, so counts and shares are approximate.", "A shell's centre is the mean energy of the middle 80% of its filled states, over all its element's atoms, and its marks are the means around their 10% and 90% points. Its count includes its share of the bonds, so a formally empty shell has one too.", "Energies are from the Fermi level, and states are counted down to −12 eV. A shell may have gaps between its marks, so its centre is a mean and needn't be a level. Weight in a distant band can pull a mark far out, and the centre too.", "Densities of states are of both spins, and are converged to about 5%, except beside narrow peaks and in dips. Those at the Fermi level are averaged over about 0.1 eV, so beside a steep edge they take in its tail.", "The rest of the states lies in shells that aren't named, such as most elements' outer s, or in no orbital, as between the atoms. Most metals' empty p shells aren't projected on, so their neighbours' counts and shares take in part of that weight.", "The remaining notes are on the crystal's structure and ground state.", "r²SCAN can give a metal moments that are too large, or that the real one lacks, and can choose the wrong order."], "caution": "The crystal's structure or ground state is in some doubt; see the notes after the results.", "values": {"filled_shells": {"Mn 3d": {"electrons_per_atom": 5.4, "centre_eV": -2.93, "lower_mark_eV": -4.7, "upper_mark_eV": -1.1}, "Pd 4d": {"electrons_per_atom": 9.4, "centre_eV": -2.66, "lower_mark_eV": -4.6, "upper_mark_eV": -0.8}}, "states_at_the_fermi_level_per_eV_per_atom": 0.86, "mean_states_per_eV_per_atom_in_ranges_from_the_fermi_level": {"−1.5 to 0 eV": 1.42, "−0.3 to 0 eV": 0.97, "0 to 0.3 eV": 0.65, "0 to 1.5 eV": 0.31}, "shares_at_the_fermi_level_percent": {"Pd 4d": 77, "Mn 3d": 5, "the rest": 18}, "states_at_the_fermi_level_per_eV_per_atom_of_its_element": {"Mn 3d": 0.22, "Pd 4d": 0.89}}, "structure": {"cell": {"a": 3.907, "c": 15.647}, "sites": [["Mg", "1a", 0, 0, 0], ["Mn", "1b", 0, 0, 0.5], ["Mn", "2g", 0, 0, 0.251], ["Pd", "1c", 0.5, 0.5, 0], ["Pd", "1d", 0.5, 0.5, 0.5], ["Pd", "2h", 0.5, 0.5, 0.2512], ["Pd", "4i", 0, 0.5, 0.1272], ["Pd", "4i", 0, 0.5, 0.3756]], "relaxed_in": "r²SCAN", "starting_structure": "a calculated one from the Alexandria database"}, "ground_state": {"method": "r²SCAN", "program": "our DFT code", "energy_above_hull_meV_per_atom": 4, "magnetic_order": "antiferromagnetic", "kind_of_order_is_decided_in_this_method": false}, "notes_on_the_results": {"notes": ["Within 1.5 eV of the Fermi level the density of states, per eV and atom and averaged over about 0.1 eV, is highest (2.17) at −1.40 eV. Within 1.5 eV of the Fermi level it is lowest (0.16) at the upper end of that range.", "The remaining notes are on the crystal's structure and ground state.", "The magnetic order is undecided, since the lowest states are too close to rank with confidence."]}, "run_times": {"this_property": ["Our DFT code, r²SCAN single point with density of states (32 atoms, 243 k-points, 867-point k-mesh for the density of states, spin-polarised): 8.6 min on 16 vCPUs (Intel Xeon)."]}}